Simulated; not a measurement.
{"material": "anatase TiO₂ with 4 V for Ti and 1 Ti vacancy in 16 formula units, in the lowest arrangement found, stress-free", "wanted": "its permittivity, soft modes and gap, as a capacitor's dielectric", "series": ["anatase TiO₂ with 4 M for Ti and 1 Ti vacancy in 16 formula units, in the lowest arrangement found, stress-free: M changes", "anatase TiO₂ with n times 4 V for Ti and 1 Ti vacancy, in the lowest arrangement found, stress-free: the share changes"], "method": "Plane-wave PAW DFT in VASP 6.6.1 (a patched build, r10), at 0 K and without spin, in a neutral periodic cell, Ti₁₁V₄O₃₂. It has a cutoff of 600 eV, mostly the GW potentials, a correction for Pulay stress, and 4 k-points, moved a quarter of a step off Γ. The learned potential PET-MAD relaxed all 215 distinct arrangements of the added and missing atoms. It then searched for distortions from 222 shaken starts, and PBEsol relaxed its lowest 4 minima and went on from the lowest. The arrangements had two searches, of which the second and longer favoured symmetric ones, and replaced the first only if PBEsol put it 3 meV per formula unit lower. As the cell repeats, its added V atoms form endless sheets of sites under 4 Å apart. Each functional relaxed the atoms and the lattice itself, and went on downhill wherever a vibration at Γ was unstable, alone or with a strain, whose stiffness was taken from the learned potential. So only distortions with this cell's period were tried. Force constants are by central differences: along all 138 directions in PBEsol, and along the soft and polar ones (25 in r²SCAN+rVV10 and 26 in the LDA) in the others, with PBEsol's between the rest. Optical permittivities and Born charges are by perturbation theory, which VASP doesn't have for meta-GGAs. So each permittivity that is labelled r²SCAN+rVV10 has that functional's structure and forces, but PBEsol's optical part and Born charges on that structure. For fields of 1 MV/cm, the atoms are relaxed at fixed strain under the field's forces on their zero-field Born charges, with the symmetry that the field leaves. Gaps are on a finer mesh through Γ. A hybrid's is for the r²SCAN+rVV10 structure, as PBEsol's gap there plus the hybrid's change from it on a coarse mesh. The dielectric-dependent hybrid is PBE0 with its share of exact exchange set to 1 over PBEsol's mean optical permittivity there.", "definitions": "Permittivities are relative and at fixed strain, for one domain with classical ions at 0 K, and have no part from moving walls, hopping defects or carriers. a, b and c are the conventional axes of the ideal anatase structure, as this cell deforms them. Where it shears them, values along a, b and c are along the three perpendicular directions that lie nearest to them. A mean is a third of the trace. A numerical range is for every force constant being 0.1 eV/Å² stiffer or softer, and a permittivity is given as over a value where a direction that carries a dipole is too flat to resolve. The permittivity between two fields is the change in electric displacement over the change in field, each applied to the relaxed cell. An axis's soft mode is the lowest transverse vibration that gives at least a tenth of the ions' permittivity along it, or else the one that gives most. Where several give about a tenth, a slight change in the forces can change which that is. A negative frequency is an imaginary one. A polar distortion is one that allows a polarisation which the ions on their ideal sites wouldn't, and may be only a dopant's off-centring. Shifts are from the nearest ideal sites, less the anions' mean shift. Their polarisation has no part from the electrons, and includes that of the atoms that move around a dopant or vacancy, which isn't ferroelectricity. Space groups hold within 0.012 Å, and coordinations are Hoppe's effective ones. A cell's framework is the bonds of the cations on Ti's sites, up to 1.3 times each one's mean length. The cell counts as its phase while it keeps most of the ideal framework's bonds, gains few others, and keeps roughly its shape, so it may be tilted, distorted, or rebuilt around a dopant.", "known_errors": ["Against measurements, where the first method is judged by marks that were set beforehand. In these checks alone, a cell with any polar distortion counts as having a 1/ε of 0, since none of the measured crystals is ferroelectric.", "1/ε of rutile, anatase, SnO₂ and GeO₂ at room temperature, in r²SCAN+rVV10, PBEsol and the LDA: 7 values are off by a mean 27%, 31% and 21%, or with signs −23%, −31% and −19% (mark 20%). That misses.", "1/ε of rutile, titanates and BaZrO₃ under 50 K, in r²SCAN+rVV10, PBEsol and the LDA: 6 values are off by a mean 32%, 49% and 31%, or with signs −27%, −49% and −2.7% (mark 20%). That misses.", "1/ε between undoped oxides or their axes, in r²SCAN+rVV10, PBEsol and the LDA: 20 changes are off by 23%, 24% and 26% of their mean size (mark 50%); the sign is right in 20, 20 and 20 of 20 (mark 80%). That passes. Scored again afterwards, with each polar cell's own permittivity: 20 changes are off by 24%, 26% and 26% of their mean size; the sign is right in 20, 19 and 20 of 20.", "1/ε with doping or alloying, in rutile, perovskites and MgO, where Al in rutile has only a sign, in r²SCAN+rVV10, PBEsol and the LDA: 7 changes are off by 132%, 122% and 136% of their mean size (mark 50%); the sign is right in 8, 5 and 7 of 10 (mark 80%). That misses. Scored again afterwards, with each polar cell's own permittivity: 7 changes are off by 62%, 72% and 63% of their mean size; the sign is right in 8, 6 and 7 of 10.", "SrTiO₃'s permittivity between ±1 MV/cm at room temperature, from a fit that is probably extrapolated, and which of two directions in rutile a field lowers more, in r²SCAN+rVV10, PBEsol and the LDA: 1 value is off by 39%, 54% and 17%, or with signs 39%, 54% and 17% (mark 30%); the sign is right in 1, 1 and 1 of 1 (mark 100%). That misses.", "Undoped oxides' soft modes at room temperature, in r²SCAN+rVV10, PBEsol and the LDA: 11 values are off by a mean 17%, 27% and 15%, or with signs −14%, −27% and −9% (mark 15%). That misses.", "Undoped oxides' lattice constants at room temperature, in r²SCAN+rVV10, PBEsol and the LDA: 12 values are off by a mean 0.2%, 0.3% and 1.2%, or with signs −0.2%, −0.3% and −1.2% (mark 0.5%). That passes.", "Undoped oxides' optical permittivity, which for the first method is PBEsol's on its structure, in r²SCAN+rVV10, PBEsol and the LDA: 7 values are off by a mean 15%, 16% and 15%, or with signs 15%, 16% and 15% (mark 10%). That misses.", "Undoped oxides' gaps, mostly optical ones, in HSE06, the dielectric-dependent hybrid, r²SCAN+rVV10, PBEsol and the LDA: 18 values are off by a mean 8%, 6%, 29%, 42% and 40%, or with signs −2.6%, 3.0%, −29%, −42% and −40% (mark 10%); 11 changes are off by 38%, 20%, 38%, 48% and 43% of their mean size (mark 50%); the sign is right in 10, 11, 10, 9 and 10 of 11 (mark 80%). That passes.", "A ferroelectric cell's permittivity is that of one frozen domain. So a dopant or strain that makes it more polar can lower it here, and yet raise it at room temperature, by bringing the Curie point nearer. No such permittivity has a check against measurements.", "A finer k-mesh moved a soft mode's force constant by up to 0.1 eV/Å² in rutile, anatase and SrTiO₃, which is about 3% of a permittivity of 100, and 30% of one of 1,000. Equivalent axes can differ by as much. Four cases were repeated whole on finer meshes, which moved their gaps by under 1%.", "In the first 63 repeats in Quantum ESPRESSO, with other potentials, PBEsol's 1/ε differed by a median 3%. Soft crystals differed more: KTaO₃'s permittivity was about 330 here and 2,500 there, and BaO's 109 and 75.", "A doped cell is one arrangement, and not an average over them. So the arrangement, and the cell's shape, can decide the sign of a change, and of a trend with the share.", "The learned potential slightly favours polar forms. Of the first 135 cells that were searched again from another seed, two ended lower, by 1 and 4 meV per formula unit. "], "doubts": ["Some of these results are doubtful; see the notes after them."], "static_permittivity_along_a_b_c": {"r²SCAN+rVV10": [102, 102, 26.0], "PBEsol": [128, 128, 30.8], "LDA": [87.0, 87.0, 24.0]}, "mean_static_permittivity": {"r²SCAN+rVV10": 76.6, "PBEsol": 95.8, "LDA": 66.0}, "principal_static_permittivities": {"r²SCAN+rVV10": [24.9, 99.7, 105], "PBEsol": [25.3, 111, 151], "LDA": [24.0, 86.2, 87.9]}, "optical_permittivity_along_a_b_c": {"PBEsol on the r²SCAN+rVV10 structure": [6.84, 6.84, 6.26], "PBEsol": [6.84, 6.84, 6.27], "LDA": [6.99, 6.99, 6.33]}, "along b (the most polarisable axis in PBEsol)": {"static_permittivity's_numerical_range": {"r²SCAN+rVV10": [90.8, 121], "PBEsol": [108, 172], "LDA": [79.3, 99.2]}, "permittivity_between_fields_of_±1_MV_per_cm": {"r²SCAN+rVV10": 76.1, "PBEsol": 81.6, "LDA": 66.2}, "polarisation_gained_in_each_field_uC_per_cm2": {"r²SCAN+rVV10": [5.68, 7.63], "PBEsol": [8.12, 6.15], "LDA": [5.52, 6.02]}, "energy_stored_in_each_field_J_per_cm3": {"r²SCAN+rVV10": [2.58, 3.02], "PBEsol": [2.67, 2.79], "LDA": [2.51, 2.69]}}, "soft_mode_along_a_b_c_per_cm": {"r²SCAN+rVV10": [46, 46, 46], "PBEsol": [39, 39, 39], "LDA": [51, 51, 350]}, "its_share_of_the_ions'_permittivity": {"r²SCAN+rVV10": [0.22, 0.22, 0.1], "PBEsol": [0.33, 0.33, 0.21], "LDA": [0.22, 0.22, 0.65]}, "the_cell's_lowest_and_highest_optical_vibration_per_cm": {"PBEsol": [39, 1000]}, "gap_eV": {"r²SCAN+rVV10": 2.13, "PBEsol": 1.8, "LDA": 1.73, "HSE06": 3.25, "dielectric-dependent hybrid": 3.11}, "dielectric-dependent_hybrid's_share_of_exact_exchange": 0.15, "space_group": {"r²SCAN+rVV10": "C2, with a polar distortion", "PBEsol": "C2, with a polar distortion", "LDA": "C2, with a polar distortion"}, "a_b_c_A": {"r²SCAN+rVV10": [3.768, 3.768, 9.365], "PBEsol": [3.765, 3.765, 9.405], "LDA": [3.731, 3.731, 9.312]}, "angles_deg": {"r²SCAN+rVV10": [89.6, 89.6, 90.0], "PBEsol": [89.6, 89.6, 90.0], "LDA": [89.6, 89.6, 90.0]}, "volume_per_formula_unit_A3": {"r²SCAN+rVV10": 33.24, "PBEsol": 33.33, "LDA": 32.41}, "mean_polar_shift_of_Ti_along_a_b_c_A": {"r²SCAN+rVV10": [-0.008, 0.008, 0.0], "PBEsol": [-0.004, 0.004, 0.0], "LDA": [-0.007, 0.007, 0.0]}, "polarisation_of_the_ions'_shifts_by_formal_charges_uC_per_cm2": {"r²SCAN+rVV10": 8.8, "PBEsol": 10.6, "LDA": 9.2}, "what_explains_them_in_r²SCAN+rVV10": {"by_element": {"Ti": {"mean_bond_A": 1.942, "shortest_bond_A": 1.867, "coordination": 5.9, "largest_shift_A": 0.11, "mean_PBEsol_born_charge_along_a_b_c_e": [6.44, 6.44, 5.74]}, "V": {"mean_bond_A": 1.772, "shortest_bond_A": 1.611, "coordination": 4.2, "largest_shift_A": 0.31, "mean_PBEsol_born_charge_along_a_b_c_e": [6.19, 6.19, 5.31]}, "O": {"largest_shift_A": 0.38, "mean_PBEsol_born_charge_along_a_b_c_e": [-2.99, -2.99, -2.64]}}, "framework's_bonds": {"ideal": 90, "lost": 0, "new": 0}, "valence_edge": {"over_the_mean_potential_at_the_oxygen_cores_eV": 122.66, "elements'_shares": {"O": 0.97}}, "conduction_edge": {"over_the_mean_potential_at_the_oxygen_cores_eV": 124.79, "elements'_shares": {"V": 0.51, "Ti": 0.35, "O": 0.14}}}, "changes": {"from": "anatase TiO₂, stress-free", "1000 over the mean static permittivity": {"r²SCAN+rVV10": -8.0, "PBEsol": -8.9, "LDA": -7.3, "methods_agree_on_the_sign": "yes"}, "the permittivity between fields of ±1 MV/cm along the most polarisable axis": {"r²SCAN+rVV10": 18.8, "PBEsol": 19.0, "LDA": 13.1, "methods_agree_on_the_sign": "yes"}, "the gap, in eV": {"r²SCAN+rVV10": -0.42, "PBEsol": -0.34, "LDA": -0.38, "HSE06": -0.44, "dielectric-dependent hybrid": -0.39, "methods_agree_on_the_sign": "yes"}}, "r²SCAN+rVV10_structure": {"cell_A": [[7.537, 0.001, 0.024], [0.001, 7.537, 0.024], [0.031, 0.031, 9.364]], "fractional_positions": {"Ti": "0.9888 0.0112 0.0000; 0.2535 0.2500 0.4955; 0.2446 0.9981 0.7507; 0.9904 0.5016 0.9988; 0.2497 0.7503 0.5000; 0.0019 0.7554 0.2493; 0.2486 0.4971 0.7503; 0.4984 0.0096 0.0012; 0.4979 0.5021 0.0000; 0.7500 0.7465 0.5045; 0.5029 0.7514 0.2497", "V": "0.0266 0.2554 0.2597; 0.5398 0.2519 0.2564; 0.7446 0.9734 0.7403; 0.7481 0.4602 0.7436", "O": "0.0002 0.0089 0.2131; 0.2508 0.2489 0.7043; 0.0039 0.2523 0.4395; 0.2467 0.0016 0.9538; 0.2480 0.0021 0.5356; 0.0017 0.2541 0.0364; 0.2493 0.2518 0.2669; 0.9911 0.9998 0.7869; 0.0000 0.4955 0.2130; 0.2493 0.7496 0.7091; 0.9979 0.7520 0.4644; 0.2469 0.5066 0.9546; 0.2486 0.4988 0.5361; 0.9984 0.7533 0.0462; 0.2504 0.7507 0.2909; 0.9932 0.4969 0.7873; 0.5031 0.0068 0.2127; 0.7488 0.2465 0.7483; 0.4942 0.2509 0.4375; 0.7459 0.9983 0.9636; 0.7477 0.9961 0.5605; 0.4939 0.2536 0.0405; 0.7535 0.2512 0.2517; 0.5045 0.0000 0.7870; 0.5037 0.4970 0.2125; 0.7482 0.7507 0.7331; 0.5012 0.7514 0.4639; 0.7464 0.5061 0.9595; 0.7491 0.5058 0.5625; 0.4934 0.7531 0.0454; 0.7511 0.7492 0.2957; 0.5030 0.4963 0.7875"}}, "notes_on_the_results": {"doubts": ["In PBEsol a vibration that carries a dipole is so soft that the static permittivity along b (the most polarisable axis in PBEsol) is uncertain by more than 20%.", "In r²SCAN+rVV10, PBEsol and the LDA the cell is polar, so its permittivity may be a frozen ferroelectric's, and far from that at room temperature."]}, "run_times": ["a search with the learned potential PET-MAD (47 atoms): 512 s on 16 vCPUs (AMD EPYC).", "a search with the learned potential PET-MAD (47 atoms): 463 s on 32 vCPUs (AMD EPYC).", "PBEsol relaxation in VASP, 5 runs (47 atoms): 419 to 554 s each on 32 vCPUs (AMD EPYC).", "PBEsol forces on displaced atoms in VASP, 6 runs (47 atoms): 1,690 to 2,768 s each on 32 vCPUs (AMD EPYC, Intel Xeon).", "r²SCAN+rVV10 relaxation in VASP, 2 runs (47 atoms): 1,284 to 1,506 s each on 32 vCPUs (AMD EPYC, Intel Xeon).", "PBEsol permittivity and Born charges by perturbation theory in VASP, 2 runs (47 atoms): 1,813 to 2,856 s each on 32 vCPUs (AMD EPYC, Intel Xeon).", "r²SCAN+rVV10 forces on displaced atoms in VASP, 5 runs (47 atoms): 891 to 1,862 s each on 32 vCPUs (AMD EPYC, Intel Xeon).", "r²SCAN+rVV10 relaxation under constant forces in VASP, 4 runs (47 atoms): 998 to 1,612 s each on 32 vCPUs (AMD EPYC, Intel Xeon).", "r²SCAN+rVV10 levels on a fine mesh in VASP (47 atoms): 1,723 s on 32 vCPUs (AMD EPYC).", "PBEsol relaxation under constant forces in VASP, 2 runs (47 atoms): 625 to 730 s each on 32 vCPUs (AMD EPYC).", "PBEsol levels on a fine mesh in VASP, 2 runs (47 atoms): 1,230 to 1,280 s each on 32 vCPUs (AMD EPYC).", "LDA relaxation in VASP (47 atoms): 832 s on 32 vCPUs (AMD EPYC).", "LDA forces on displaced atoms in VASP, 3 runs (47 atoms): 249 to 2,066 s each on 32 vCPUs (AMD EPYC, Intel Xeon).", "LDA permittivity and Born charges by perturbation theory in VASP (47 atoms): 1,588 s on 32 vCPUs (AMD EPYC).", "LDA relaxation under constant forces in VASP, 2 runs (47 atoms): 530 to 547 s each on 32 vCPUs (AMD EPYC).", "LDA levels on a fine mesh in VASP (47 atoms): 1,072 s on 32 vCPUs (AMD EPYC).", "HSE06 single point in VASP (47 atoms): 1,263 s on 32 vCPUs (AMD EPYC).", "dielectric-dependent hybrid single point in VASP (47 atoms): 1,479 s on 32 vCPUs (AMD EPYC)."]}